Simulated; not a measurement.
{"molecule": "Hf(NH2)2(NMe2)", "what": "How diamido(dimethylamido)hafnium ionises, takes up an electron and breaks into ions, in the gas", "formula": "C2H10HfN3", "ligands": {"NH2": "amido", "NMe2": "dimethylamido"}, "about": "Each species is calculated as one molecule in vacuum, in its lowest form found. Molecules are chosen to fill series, and some have never been made.", "series": ["The ions of M(NH2)2(NMe2), in the gas", "The ions of Hf(NMe2)X2, in the gas", "The ions of Hf(NH2)2X, in the gas", "The ions of Hf(NH2)ₙ(NMe2), in the gas", "The ions of Hf(NH2)₃₋ₙ(NMe2)ₙ, in the gas", "The ions of Hf(NH2)2(NMe2)ₙ, in the gas", "Ions by the loss of NH2 from M(NH2)2(NMe2), in the gas", "Ions by the loss of X from Hf(NMe2)X2, in the gas", "Ions by the loss of NH2 from Hf(NH2)2X, in the gas", "Ions by the loss of NH2 from Hf(NH2)ₙ(NMe2), in the gas", "Ions by the loss of NH2 from Hf(NH2)₃₋ₙ(NMe2)ₙ, in the gas", "Ions by the loss of NH2 from Hf(NH2)2(NMe2)ₙ, in the gas", "Ions by the loss of NMe2 from M(NH2)2(NMe2), in the gas", "Ions by the loss of NMe2 from Hf(NMe2)X2, in the gas", "Ions by the loss of X from Hf(NH2)2X, in the gas", "Ions by the loss of NMe2 from Hf(NH2)ₙ(NMe2), in the gas", "Ions by the loss of NMe2 from Hf(NH2)₃₋ₙ(NMe2)ₙ, in the gas"], "method": {"program": "PySCF 2.15.1, with density fitting. Our own code converges most of its orbitals, by direct minimisation, moves the atoms, and does some of its sums in a faster order.", "structures": "Relaxed in ωB97X-D3(BJ) and def2-TZVP (def2-SVP on C and H past 12 atoms), with core potentials beyond Kr, and with diffuse s and p functions for an anion. Differences of its forces gave the harmonic vibrations. Hirshfeld's charges and spins rest on spherical, spin-restricted Hartree–Fock atoms in their ground configurations, with fractional fillings.", "search": "A neutral's shapes, conformers and spins were searched with the learned potential OrbMol-v2, and then with DFT. Each ion was relaxed in its likely spins, first in def2-SVP, from the neutral's structure, from forms that the potential proposed and, with up to 8 atoms, from stretched and bent ones. NMe2⁺ also started with a hydrogen moved on to the radical's N, O or S. An ion is given in the lowest form that any start reached, even if its bonds changed. Other isomers weren't searched for, and may lie lower.", "energies": "Differences of single points on those structures, with all electrons and scalar relativity (X2C), in x2c-TZVPPall with diffuse s, p and d functions (on H, x2c-TZVPall with a diffuse s). Each electronic state is the lowest found in ωB97X-D3(BJ), and the other methods start from it. Open shells are unrestricted, and so is a singlet where that was found to lower it. The main method is ωB97M-V, whose VV10 term is added after convergence, and B2GP-PLYP is a double hybrid. Each species has the spin that is lowest in ωB97M-V, unless all three other functionals put another lower. PBE0, and r²SCAN more so, tend to spread a hole or an extra electron too widely, which makes such ions too stable. An anion counts only if it holds its electron, in ωB97M-V and at its own structure, since the energy of one that doesn't depends on the basis.", "CCSD(T)": "On BHandHLYP's determinant of the same state, in x2c-QZVPPall with diffuse s to f functions (on H, x2c-TZVPPall with diffuse s and p). The empty orbitals are cut to the natural ones with fillings over about 10⁻⁴, and MP2 adds the rest. The valence is correlated, with the outer core of groups 1 to 12 and the filled d shell of groups 13 and 14. It isn't extrapolated to a complete basis.", "shared_terms": "Every method's value includes the same spin–orbit shift, from two-component X2C with Boettger's screening, in a split-valence basis, with 30% exact and 70% non-collinear Slater exchange, whose spin part is scaled where a transition metal's spin would otherwise change. In tests that scaling itself lowered a state by up to 0.14 eV (2% of an ionisation energy), and which states had it isn't recorded. The shift can also miss much of a degenerate level's lowering, which matters most in small radicals of heavy metals. Adiabatic values and thresholds are for 0 K, with the same unscaled zero-point energies. Vertical ones have none. An affinity is positive where the anion lies below the neutral.", "neutrals_whose_search_was_refined_in_PBE0-D3(BJ)_in_dft": ["Hf(NH2)2(NMe2)", "NH2", "NMe2"]}, "checks_against_measurements": ["On 24 measured vertical ionisation energies of transition metals' compounds (d⁰ and d¹⁰ halides and oxides, metallocenes and two carbonyls), ωB97M-V is off by a mean of 0.22 eV (2.3%), which passes the limit of 5% that was set beforehand, as do its trends. It had no case like this one, so this counts as unchecked.", "On 23 measured adiabatic ionisation energies of transition metals' compounds (small oxides, carbonyls, Cp compounds and three monofluorides), ωB97M-V is off by a mean of 0.22 eV (2.9%), which passes the limit of 5% that was set beforehand, as do its trends. It had no case like this one, so this counts as unchecked.", "On 36 measured adiabatic electron affinities of transition metals' compounds (mostly oxides and carbonyls, with only two halides), ωB97M-V is off by a mean of 0.20 eV (9.8%), which passes the limit of 12% that was set beforehand, as do its trends. It had no case like this one, so this counts as unchecked.", "On 14 measured vertical detachment energies (two thirds of them of metal halides' closed-shell anions), ωB97M-V is off by a mean of 0.13 eV (2.7%), but that is too few to judge. It gave no value for 1 more. Its mean signed error is -2.0%, and its largest is 0.22 eV. Its differences between related molecules are 17% off, and 5 of the 5 that are clearly not zero have the right sign. The other methods' mean errors are PBE0-D3(BJ) 11.1% on 14, r²SCAN-D4 15.0% on 14, B2GP-PLYP-D3(BJ) 5.4% on 14, CCSD(T) 1.2% on 14.", "On 16 measured thresholds of dissociative ionisation (of halomethanes, three hydrides and three carbonyls), ωB97M-V is off by a mean of 0.25 eV (2.1%), which passes the limit of 3% that was set beforehand, as do its trends. It had no case like this one, so this counts as unchecked.", "Vertical affinities and the other thresholds have no check of their own."], "check_of_the_search": "120 of these molecules, of up to 25 atoms, were drawn at random and calculated again from other starts, with twice the search. Of 63 main-group ones, 59 kept their ionisation energies and adiabatic affinity within 0.05 eV (about 0.5% of an ionisation energy), and in 1 a value changed by over 0.2 eV or only one search found the ion. Of 57 with a transition metal, 54 kept their ionisation energies and adiabatic affinity within 0.05 eV (about 0.5% of an ionisation energy), and in none a value changed by over 0.2 eV or only one search found the ion.", "check_in_a_second_code": "Psi4 1.11 repeated ωB97M-V's single points for 56 small molecules drawn at random, from its own first guess and with no search for the electronic state. Of 99 adiabatic ionisation energies and affinities, 88 agree within 0.02 eV (about 0.2% of an ionisation energy, or 1% of an affinity), and 9 differ by over 0.1 eV. In 8 of those Psi4's total energies are the higher, as they would be if it stopped in a higher state. The median difference is 0.3 meV. ", "ionisation": {"vertical_ionisation_energy": {"eV": {"ωB97M-V": 5.72, "PBE0-D3(BJ)": 5.76, "r²SCAN-D4": 5.82, "B2GP-PLYP-D3(BJ)": 5.68, "CCSD(T)": 5.73}, "agreement": "They agree on its sign, and span 0.14 eV (2% of ωB97M-V's).", "of_which_eV": {"spin–orbit": 0.0}}, "adiabatic_ionisation_energy": {"eV": {"ωB97M-V": 5.57, "PBE0-D3(BJ)": 5.59, "r²SCAN-D4": 5.64, "B2GP-PLYP-D3(BJ)": 5.55, "CCSD(T)": 5.64}, "agreement": "They agree on its sign, and span 0.09 eV (2% of ωB97M-V's).", "of_which_eV": {"zero-point": 0.08, "spin–orbit": -0.03}}, "the_ion's_relaxation_from_the_neutral's_structure_in_ωB97M-V_eV": -0.2, "the_orbital_that_is_emptied_in_ωB97M-V": {"percent_on": {"Hf 5d": 58, "Hf 6s": 36, "beyond the free atoms' filled and partly filled shells": 4}, "rms_radius_Å": 1.8, "without_that_electron_it_is_a": "singlet"}}, "attachment": {"vertical_electron_affinity": {"eV": {"ωB97M-V": 0.03, "PBE0-D3(BJ)": 0.05, "r²SCAN-D4": -0.01, "B2GP-PLYP-D3(BJ)": 0.19, "CCSD(T)": 0.28}, "agreement": "They leave its sign open, as one is within 0.05 eV of zero, and span 0.29 eV.", "of_which_eV": {"spin–orbit": 0.0}}, "adiabatic_electron_affinity": {"eV": {"ωB97M-V": 0.21, "PBE0-D3(BJ)": 0.15, "r²SCAN-D4": 0.1, "B2GP-PLYP-D3(BJ)": 0.3, "CCSD(T)": 0.41}, "agreement": "They agree on its sign, and span 0.31 eV (148% of ωB97M-V's).", "of_which_eV": {"zero-point": 0.08, "spin–orbit": 0.0}}, "anion's_vertical_detachment_energy": {"eV": {"ωB97M-V": 0.41, "PBE0-D3(BJ)": 0.37, "r²SCAN-D4": 0.33, "B2GP-PLYP-D3(BJ)": 0.49, "CCSD(T)": 0.61}, "agreement": "They agree on its sign, and span 0.28 eV (68% of ωB97M-V's).", "of_which_eV": {"spin–orbit": 0.0}}, "the_ion's_relaxation_from_the_neutral's_structure_in_ωB97M-V_eV": -0.09, "the_extra_electron's_orbital_in_the_relaxed_anion_in_ωB97M-V": {"percent_on": {"Hf 5d": 42, "Hf 6s": 40, "beyond the free atoms' filled and partly filled shells": 11}, "rms_radius_Å": 2.5, "without_that_electron_it_is_a": "doublet"}}, "breaking": {"a_threshold_is": "The least energy that an electron has to bring, for two parts at rest in their lowest forms. An ion can appear later than that, since no barrier or rate of breaking is calculated, and attachment happens only at the molecule's resonances, which aren't calculated either. A negative threshold means that the step gives out energy. To break a bond into neutrals or an ion pair, an electron usually has to excite the molecule first, which can take several eV more than the energy given. Only the breaks that are listed were calculated, and another, such as one within a ligand or the loss of H2 or HX, may need less.", "breaks": [{"parts": [{"species": "Hf(NH2)(NMe2)", "name": "amido(dimethylamido)hafnium", "spins": {"Hf(NH2)(NMe2)": "singlet", "Hf(NH2)(NMe2)⁺": "doublet", "Hf(NH2)(NMe2)⁻": "doublet"}, "in_ωB97M-V_eV": {"adiabatic ionisation energy": 6.12, "adiabatic electron affinity": 0.01}}, {"species": "NH2", "name": "amino radical", "spins": {"NH2": "doublet", "NH2⁺": "triplet", "NH2⁻": "singlet"}, "in_ωB97M-V_eV": {"adiabatic ionisation energy": 11.11, "adiabatic electron affinity": 0.67}}], "thresholds": [{"bond dissociation energy at 0 K": "Hf(NH2)2(NMe2) → Hf(NH2)(NMe2) + NH2", "eV": {"ωB97M-V": 4.25, "PBE0-D3(BJ)": 4.36, "r²SCAN-D4": 4.61, "B2GP-PLYP-D3(BJ)": 4.27, "CCSD(T)": 4.17}, "agreement": "They agree on its sign, and span 0.44 eV (10% of ωB97M-V's).", "of_which_eV": {"zero-point": -0.12, "spin–orbit": 0.02}}, {"dissociative ionisation": "e⁻ + Hf(NH2)2(NMe2) → Hf(NH2)(NMe2)⁺ + NH2 + 2 e⁻", "eV": {"ωB97M-V": 10.37, "PBE0-D3(BJ)": 10.22, "r²SCAN-D4": 10.27, "B2GP-PLYP-D3(BJ)": 10.25, "CCSD(T)": 10.37}, "agreement": "They agree on its sign, and span 0.15 eV (1% of ωB97M-V's).", "of_which_eV": {"zero-point": -0.09, "spin–orbit": 0.0}, "dissociation_energy_of_Hf(NH2)2(NMe2)⁺_into_these_in_ωB97M-V_eV": 4.8}, {"dissociative ionisation": "e⁻ + Hf(NH2)2(NMe2) → Hf(NH2)(NMe2) + NH2⁺ + 2 e⁻", "eV": {"ωB97M-V": 15.36, "PBE0-D3(BJ)": 15.45, "r²SCAN-D4": 15.69, "B2GP-PLYP-D3(BJ)": 15.35, "CCSD(T)": 15.29}, "agreement": "They agree on its sign, and span 0.40 eV (3% of ωB97M-V's).", "of_which_eV": {"zero-point": -0.18, "spin–orbit": 0.02}, "dissociation_energy_of_Hf(NH2)2(NMe2)⁺_into_these_in_ωB97M-V_eV": 9.79}, {"dissociative attachment": "e⁻ + Hf(NH2)2(NMe2) → Hf(NH2)(NMe2)⁻ + NH2", "eV": {"ωB97M-V": 4.24, "PBE0-D3(BJ)": 4.18, "r²SCAN-D4": 4.23, "B2GP-PLYP-D3(BJ)": 4.25, "CCSD(T)": 4.11}, "agreement": "They agree on its sign, and span 0.14 eV (3% of ωB97M-V's).", "of_which_eV": {"zero-point": -0.19, "spin–orbit": -0.05}, "dissociation_energy_of_Hf(NH2)2(NMe2)⁻_into_these_in_ωB97M-V_eV": 4.45}, {"dissociative attachment": "e⁻ + Hf(NH2)2(NMe2) → Hf(NH2)(NMe2) + NH2⁻", "eV": {"ωB97M-V": 3.58, "PBE0-D3(BJ)": 3.82, "r²SCAN-D4": 4.08, "B2GP-PLYP-D3(BJ)": 3.63, "CCSD(T)": 3.44}, "agreement": "They agree on its sign, and span 0.64 eV (18% of ωB97M-V's).", "of_which_eV": {"zero-point": -0.13, "spin–orbit": 0.02}, "dissociation_energy_of_Hf(NH2)2(NMe2)⁻_into_these_in_ωB97M-V_eV": 3.78}, {"ion pair": "e⁻ + Hf(NH2)2(NMe2) → Hf(NH2)(NMe2)⁺ + NH2⁻ + e⁻", "eV": {"ωB97M-V": 9.7, "PBE0-D3(BJ)": 9.68, "r²SCAN-D4": 9.74, "B2GP-PLYP-D3(BJ)": 9.61, "CCSD(T)": 9.65}, "agreement": "They agree on its sign, and span 0.13 eV (1% of ωB97M-V's).", "of_which_eV": {"zero-point": -0.1, "spin–orbit": 0.0}}]}, {"parts": [{"species": "Hf(NH2)2", "name": "diamidohafnium", "spins": {"Hf(NH2)2": "singlet", "Hf(NH2)2⁺": "doublet", "Hf(NH2)2⁻": "doublet"}, "in_ωB97M-V_eV": {"adiabatic ionisation energy": 6.36, "adiabatic electron affinity": 0.05}}, {"species": "NMe2", "name": "dimethylaminyl radical", "spins": {"NMe2": "doublet", "NMe2⁺": "singlet", "NMe2⁻": "singlet"}, "in_ωB97M-V_eV": {"adiabatic ionisation energy, to NMe2⁺ (rearranged)": 5.76, "adiabatic electron affinity": 0.47}, "notes": ["NMe2⁺ has 1 stretched or broken C–H bond (1.97 Å) and 1 new N–H contact at a bonding distance (1.02 Å).", "In the search's def2-SVP, the lowest form with the neutral's bonds is a triplet 3.2 eV higher, which may not be a minimum."]}], "thresholds": [{"bond dissociation energy at 0 K": "Hf(NH2)2(NMe2) → Hf(NH2)2 + NMe2", "eV": {"ωB97M-V": 3.7, "PBE0-D3(BJ)": 3.85, "r²SCAN-D4": 4.11, "B2GP-PLYP-D3(BJ)": 3.87, "CCSD(T)": 3.73}, "agreement": "They agree on its sign, and span 0.41 eV (11% of ωB97M-V's).", "of_which_eV": {"zero-point": -0.1, "spin–orbit": 0.02}}, {"dissociative ionisation": "e⁻ + Hf(NH2)2(NMe2) → Hf(NH2)2⁺ + NMe2 + 2 e⁻", "eV": {"ωB97M-V": 10.06, "PBE0-D3(BJ)": 9.95, "r²SCAN-D4": 9.99, "B2GP-PLYP-D3(BJ)": 10.12, "CCSD(T)": 10.21}, "agreement": "They agree on its sign, and span 0.26 eV (3% of ωB97M-V's).", "of_which_eV": {"zero-point": -0.08, "spin–orbit": 0.0}, "dissociation_energy_of_Hf(NH2)2(NMe2)⁺_into_these_in_ωB97M-V_eV": 4.49}, {"dissociative ionisation": "e⁻ + Hf(NH2)2(NMe2) → Hf(NH2)2 + NMe2⁺ (rearranged) + 2 e⁻", "eV": {"ωB97M-V": 9.46, "PBE0-D3(BJ)": 9.74, "r²SCAN-D4": 10.1, "B2GP-PLYP-D3(BJ)": 9.6, "CCSD(T)": 9.47}, "agreement": "They agree on its sign, and span 0.64 eV (7% of ωB97M-V's).", "of_which_eV": {"zero-point": 0.05, "spin–orbit": 0.02}, "dissociation_energy_of_Hf(NH2)2(NMe2)⁺_into_these_in_ωB97M-V_eV": 3.89}, {"dissociative attachment": "e⁻ + Hf(NH2)2(NMe2) → Hf(NH2)2⁻ + NMe2", "eV": {"ωB97M-V": 3.66, "PBE0-D3(BJ)": 3.64, "r²SCAN-D4": 3.68, "B2GP-PLYP-D3(BJ)": 3.78, "CCSD(T)": 3.62}, "agreement": "They agree on its sign, and span 0.16 eV (4% of ωB97M-V's).", "of_which_eV": {"zero-point": -0.16, "spin–orbit": -0.06}, "dissociation_energy_of_Hf(NH2)2(NMe2)⁻_into_these_in_ωB97M-V_eV": 3.86}, {"dissociative attachment": "e⁻ + Hf(NH2)2(NMe2) → Hf(NH2)2 + NMe2⁻", "eV": {"ωB97M-V": 3.23, "PBE0-D3(BJ)": 3.46, "r²SCAN-D4": 3.71, "B2GP-PLYP-D3(BJ)": 3.4, "CCSD(T)": 3.22}, "agreement": "They agree on its sign, and span 0.49 eV (15% of ωB97M-V's).", "of_which_eV": {"zero-point": -0.18, "spin–orbit": 0.02}, "dissociation_energy_of_Hf(NH2)2(NMe2)⁻_into_these_in_ωB97M-V_eV": 3.44}, {"ion pair": "e⁻ + Hf(NH2)2(NMe2) → Hf(NH2)2⁻ + NMe2⁺ (rearranged) + e⁻", "eV": {"ωB97M-V": 9.41, "PBE0-D3(BJ)": 9.53, "r²SCAN-D4": 9.67, "B2GP-PLYP-D3(BJ)": 9.52, "CCSD(T)": 9.36}, "agreement": "They agree on its sign, and span 0.31 eV (3% of ωB97M-V's).", "of_which_eV": {"zero-point": -0.01, "spin–orbit": -0.06}}]}], "notes": ["In ωB97M-V the lowest dissociative ionisation here is e⁻ + Hf(NH2)2(NMe2) → Hf(NH2)2 + NMe2⁺ (rearranged) + 2 e⁻, at 9.46 eV. Another is lower in r²SCAN-D4.", "Of the thresholds given, the lowest whose ion keeps its own bonds is e⁻ + Hf(NH2)2(NMe2) → Hf(NH2)2⁺ + NMe2 + 2 e⁻, at 10.06 eV.", "In ωB97M-V the lowest dissociative attachment here is e⁻ + Hf(NH2)2(NMe2) → Hf(NH2)2 + NMe2⁻, at 3.23 eV. Another is lower in r²SCAN-D4."]}, "structures": [{"species": "Hf(NH2)2(NMe2)", "spin": "doublet", "⟨S²⟩_in_ωB97M-V": 0.75, "in_ωB97X-D3(BJ)": {"parts": [{"part": "Hf", "count": 1, "Hirshfeld_charge_e": 0.55, "Hirshfeld_spin": 0.93}, {"part": "NH2", "count": 2, "distances_Å": {"Hf–N": 2.047}, "Hirshfeld_charge_e": -0.2, "Hirshfeld_spin": 0.02}, {"part": "NMe2", "count": 1, "distances_Å": {"Hf–N": 2.03}, "Hirshfeld_charge_e": -0.15, "Hirshfeld_spin": 0.03}], "angles_degrees": {"N–Hf–N": [120]}, "zero_point_energy_eV": 3.526, "atoms_Å": "Hf 0.000 0.000 0.000; N -1.475 -0.309 1.386; H -1.536 0.144 2.290; H -2.269 -0.930 1.302; N 1.530 1.299 0.402; H 2.309 1.529 -0.203; H 1.641 1.831 1.257; C -1.113 -1.905 -2.138; N -0.056 -0.983 -1.775; C 0.953 -0.831 -2.803; H -1.854 -1.983 -1.323; H -0.725 -2.925 -2.328; H -1.656 -1.577 -3.046; H 1.459 -1.789 -3.031; H 1.732 -0.119 -2.477; H 0.527 -0.442 -3.748"}}, {"species": "Hf(NH2)2(NMe2)⁺", "spin": "singlet", "spins_relaxed": ["singlet", "triplet"], "starts_relaxed": {"by the learned potential": 60, "by DFT": 4}, "in_ωB97X-D3(BJ)": {"parts": [{"part": "Hf", "count": 1, "Hirshfeld_charge_e": 1.08}, {"part": "NH2", "count": 2, "distances_Å": {"Hf–N": 1.995}, "Hirshfeld_charge_e": -0.07}, {"part": "NMe2", "count": 1, "distances_Å": {"Hf–N": 1.968}, "Hirshfeld_charge_e": 0.06}], "angles_degrees": {"N–Hf–N": [115, 116]}, "zero_point_energy_eV": 3.606, "atoms_Å": "Hf 0.000 0.000 0.000; N -1.645 0.055 1.128; H -1.780 0.651 1.940; H -2.516 -0.439 0.965; N 1.222 1.566 0.189; H 1.903 1.900 -0.486; H 1.214 2.223 0.964; C -1.369 -1.516 -2.236; N -0.222 -0.711 -1.822; C 0.724 -0.419 -2.899; H -2.038 -1.708 -1.379; H -1.042 -2.491 -2.635; H -1.956 -0.997 -3.011; H 1.134 -1.350 -3.323; H 1.570 0.181 -2.521; H 0.239 0.153 -3.707"}}, {"species": "Hf(NH2)2(NMe2)⁻", "spin": "singlet", "spins_relaxed": ["singlet", "triplet"], "starts_relaxed": {"by the learned potential": 60, "by DFT": 6}, "in_ωB97X-D3(BJ)": {"parts": [{"part": "Hf", "count": 1, "Hirshfeld_charge_e": 0.07}, {"part": "NH2", "count": 2, "distances_Å": {"Hf–N": 2.072}, "Hirshfeld_charge_e": -0.34}, {"part": "NMe2", "count": 1, "distances_Å": {"Hf–N": 2.073}, "Hirshfeld_charge_e": -0.38}], "angles_degrees": {"N–Hf–N": [113, 129]}, "zero_point_energy_eV": 3.448, "atoms_Å": "Hf 0.000 0.000 0.000; N -1.909 -0.281 0.756; H -1.992 -1.114 1.343; H -2.674 0.346 0.962; N 1.331 1.540 0.387; H 1.222 2.537 0.511; H 2.177 1.233 0.873; C -0.657 -1.791 -2.464; N 0.278 -0.874 -1.859; C 1.416 -0.621 -2.711; H -1.518 -1.961 -1.797; H -0.197 -2.781 -2.677; H -1.057 -1.406 -3.430; H 1.987 -1.549 -2.936; H 2.108 0.087 -2.228; H 1.117 -0.180 -3.688"}}], "run_times": ["ωB97X-D3(BJ) relaxations of a neutral species, with its vibrations, and its single points in four functionals and with spin–orbit coupling, and its ions at that structure, its Hartree–Fock orbitals and its dipole in small fields, in PySCF, 2 runs (13 to 16 atoms): 659 to 1,235 s each on 8 vCPUs (AMD EPYC).", "CCSD(T) in a quadruple-zeta basis, in PySCF, 11 runs (13 to 16 atoms): 254 to 5,741 s each on 16 vCPUs (AMD EPYC, Intel Xeon).", "search over the ions' shapes, conformers and spins, with the learned potential OrbMol-v2, 5 runs (3 to 16 atoms): 16 to 197 s each on 4 vCPUs (AMD EPYC).", "ωB97X-D3(BJ) relaxations of a cation, with its vibrations, and its single points in four functionals and with spin–orbit coupling, in PySCF, 2 runs (13 to 16 atoms): 484 to 851 s each on 8 vCPUs (AMD EPYC).", "ωB97X-D3(BJ) relaxations of an anion, with its vibrations, and its single points in four functionals and with spin–orbit coupling, in PySCF, 2 runs (13 to 16 atoms): 832 to 1,416 s each on 8 vCPUs (AMD EPYC).", "search over shapes, conformers and spins, with the learned potential OrbMol-v2, 2 runs (7 to 13 atoms): 32 to 74 s each on 4 vCPUs (AMD EPYC).", "ωB97X-D3(BJ) relaxations of a neutral species, with its vibrations, and its single points in four functionals and with spin–orbit coupling, and its ions at that structure, its Hartree–Fock orbitals and its dipole in small fields, in PySCF, 3 runs (3 to 9 atoms): 36 to 887 s each on 4 vCPUs (AMD EPYC).", "CCSD(T) in a quadruple-zeta basis, in PySCF, 6 runs (3 to 9 atoms): 9 to 250 s each on 4 vCPUs (AMD EPYC, Intel Xeon).", "ωB97X-D3(BJ) relaxations of a cation, with its vibrations, and its single points in four functionals and with spin–orbit coupling, in PySCF, 3 runs (3 to 9 atoms): 22 to 403 s each on 4 vCPUs (AMD EPYC, Intel Xeon).", "ωB97X-D3(BJ) relaxations of an anion, with its vibrations, and its single points in four functionals and with spin–orbit coupling, in PySCF, 3 runs (3 to 9 atoms): 26 to 644 s each on 4 vCPUs (AMD EPYC).", "CCSD(T) in a quadruple-zeta basis, in PySCF, 3 runs (7 atoms): 160 to 540 s each on 8 vCPUs (AMD EPYC)."]}